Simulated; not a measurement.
{"material": "Al0.67Sc0.33N with Y on 8.33% of the cation sites, as a (0001) film at -2% biaxial strain", "wanted": "its permittivity, stiffness and piezoelectric constants", "series": ["Wurtzites with 4 Y on cation sites, in a cell of 48 formula units, as a film at -2% strain: the host changes", "Al0.67Sc0.33N with 4 X on cation sites, in a cell of 48 formula units, as a film at -2% strain: the element X changes", "Al0.67Sc0.33N with 4 Y on cation sites, in a cell of 48 formula units, as a film: the strain changes", "Al0.67Sc0.33N with n Y on cation sites, in a cell of 48 formula units, as a film at -2% strain: the number n changes"], "method": "Plane-wave PAW DFT in our DFT code, at 0 K, in a neutral periodic cell of 48 formula units, Al28Sc16Y4N48, with a smooth cutoff centred at 570 eV (510 in HSE06). Structures were searched with the learned potential PET-MAD, and relaxed on the forces of r²SCAN+rVV10. The cations are in one fixed quasi-random arrangement. The film is a bulk cell with no surfaces, whose plane is held at this strain from the same composition's stress-free wurtzite phase (positive is tensile). Its height is free. Values in r²SCAN, PBEsol and LDA are each relaxed again in that functional, on its own lattice. Gaps are between the last filled and the first empty level on four k-points that include Γ, after a search for lower electronic states, and HSE06's are on the r²SCAN+rVV10 structures. Optical permittivities and Born charges are by perturbation theory, on k-points that our DFT code refines. The ions' harmonic response, the stiffness and the Berry phases are by finite differences on the k-point (¼, ¼, ¼).", "definitions": "Permittivities are relative and at fixed strain, stiffnesses are at fixed field, and piezoelectric constants are the proper ones. All are those of one domain, with no part from moving walls, hopping defects or a change of phase. Axis 3 is c, from a cation to the anion that it bonds along c, and the tensors are averaged about it. d33f = e33/C33 and e31f = e31 − e33·C13/C33 are a clamped film's, kt² = e33²/(e33² + ε₀·ε33·C33), and the sound speed is the longitudinal one at open circuit. Stiffnesses are the slopes of the stress in the strained state, and C13 is that of σ3. The effective polar frequency is that at which one vibration with all the Born charges' strength would give the ions' part of the permittivity. The shifts are means along axis 3, for a field or a strain along it, and linearity is tested only there. Coordinations are Hoppe's effective ones.", "known_errors": ["Mean errors of r²SCAN+rVV10 against measurements at room temperature, with marks that were set beforehand: undoped wurtzites' stiffness, 5% on 15 values (mark 10%); undoped wurtzites' piezoelectric constants, 17% on 6 values (mark 20%); undoped wurtzites' static permittivity, 8% on 5 values (mark 15%); AlScN's stiffness, 5% on 14 values (mark 10%) and 8% on 6 changes with doping (mark 50%); AlScN's piezoelectric constants e, 10% on 11 values (mark 20%) and 22% on 2 changes with doping (mark 50%); AlScN's piezoelectric constants d, 13% on 7 values (mark 30%); d33 in wurtzite alloys other than AlScN, 57% on 4 values (mark 30%), which misses; their gain in d33, 37% on 6 changes with doping (mark 50%); AlN alloys' coupling, 36% on 7 values (mark 30%) and 65% on 2 changes with doping (mark 50%), which misses; AlN alloys' sound speed, 6% on 5 values (mark 7%) and 20% on 3 changes with doping (mark 50%); AlN alloys' static permittivity, 19% on 8 values (mark 20%); wurtzites' optical permittivity, 12% on 11 values (mark 10%) and 37% on 5 changes with doping (mark 50%), which misses.", "For AlN and its alloys alone, the sizes were off by these amounts: static permittivity −35 to +15% (9 values); constants e −13 to +24% (14 values); constants d −22 to +28% (9 values); coupling −4 to +94% (7 values); stiffness −16 to +14% (19 values); optical permittivity −6 to −3% (3 values).", "Most alloys' measured values are films' or resonators', and laboratories differ by up to about half, so that error may not all be the method's. Strained films, GaN's piezoelectric constants and hosts other than AlN, GaN and ZnO weren't checked against measurements.", "Against denser k-meshes, in three alloys, the semilocal permittivities, stiffnesses and e33 moved by 0.2% at most, and the shears' e by under 2%.", "In 8 polar cells VASP, along our DFT code's patterns of shifts, differed on average by 12.6% in the ions' part of ε33, 1.2% in e33 and 0.3% in C33.", "In 12 nitride alloys, the standard deviation between two or three quasi-random arrangements was 0 to 8% in e33, 1 to 12% in d33f and 0 to 5% in ε33."], "phases": {"wurtzite": {"static_permittivity_33": {"r²SCAN+rVV10": 12.74, "r²SCAN": 12.76, "PBEsol": 13.64, "LDA": 13.46}, "static_permittivity_11": {"r²SCAN+rVV10": 9.98, "r²SCAN": 9.99, "PBEsol": 10.55, "LDA": 10.4}, "optical_permittivity_33": {"r²SCAN+rVV10": 5.35, "r²SCAN": 5.33, "PBEsol": 5.87, "LDA": 5.83}, "optical_permittivity_11": {"r²SCAN+rVV10": 5.21, "r²SCAN": 5.18, "PBEsol": 5.67, "LDA": 5.65}, "e33_C_per_m2": {"r²SCAN+rVV10": 2.0, "r²SCAN": 1.91, "PBEsol": 2.13, "LDA": 2.26}, "e31_C_per_m2": {"r²SCAN+rVV10": -0.71, "r²SCAN": -0.69, "PBEsol": -0.72, "LDA": -0.74}, "e15_C_per_m2": {"r²SCAN+rVV10": -0.45, "r²SCAN": -0.43, "PBEsol": -0.44, "LDA": -0.46}, "d33f_pm_per_V": {"r²SCAN+rVV10": 8.4, "r²SCAN": 8.02, "PBEsol": 9.9, "LDA": 10.19}, "e31f_C_per_m2": {"r²SCAN+rVV10": -1.82, "r²SCAN": -1.73, "PBEsol": -2.01, "LDA": -2.16}, "thickness_coupling_kt2_percent": {"r²SCAN+rVV10": 12.9, "r²SCAN": 12.0, "PBEsol": 14.9, "LDA": 16.2}, "C33_GPa": {"r²SCAN+rVV10": 238, "r²SCAN": 239, "PBEsol": 215, "LDA": 222}, "C11_GPa": {"r²SCAN+rVV10": 287, "r²SCAN": 288, "PBEsol": 272, "LDA": 283}, "C12_GPa": {"r²SCAN+rVV10": 157, "r²SCAN": 155, "PBEsol": 153, "LDA": 162}, "C13_GPa": {"r²SCAN+rVV10": 132, "r²SCAN": 129, "PBEsol": 130, "LDA": 139}, "C44_GPa": {"r²SCAN+rVV10": 80, "r²SCAN": 80, "PBEsol": 76, "LDA": 79}, "sound_speed_along_c_km_per_s": {"r²SCAN+rVV10": 8.64, "r²SCAN": 8.63, "PBEsol": 8.31, "LDA": 8.4}, "gap_eV": {"r²SCAN+rVV10": 3.52, "r²SCAN": 3.55, "PBEsol": 3.09, "LDA": 3.08, "HSE06": 4.39}, "lattice_constants_A": {"r²SCAN+rVV10": [3.26, 5.149], "r²SCAN": [3.262, 5.165], "PBEsol": [3.267, 5.129], "LDA": [3.244, 5.075]}, "what_explains_them_in_r²SCAN+rVV10": {"c_over_a": 1.579, "mean_u": 0.3886, "least_and_most_buckling_of_a_column_A": [0.34, 0.71], "volume_per_cation_site_A3": 23.69, "density_g_per_cm3": 3.654, "by_element": {"Al": {"coordination": 4.0, "bond_A": 1.902, "bader_charge_e": 2.49, "born_charge_11_33_e": [2.65, 2.72], "shift_against_N_pm_per_MV_per_cm": 0.24, "shift_against_N_pm_per_percent_of_strain": 0.74}, "Sc": {"coordination": 4.0, "bond_A": 2.071, "bader_charge_e": 1.87, "born_charge_11_33_e": [3.04, 3.22], "shift_against_N_pm_per_MV_per_cm": 0.43, "shift_against_N_pm_per_percent_of_strain": 2.06}, "Y": {"coordination": 4.0, "bond_A": 2.198, "bader_charge_e": 1.95, "born_charge_11_33_e": [3.25, 3.35], "shift_against_N_pm_per_MV_per_cm": 0.41, "shift_against_N_pm_per_percent_of_strain": 2.07}, "N": {"coordination": 3.7, "bond_A": 1.956, "bader_charge_e": -2.24, "born_charge_11_33_e": [-2.83, -2.94]}}, "mean_stress_in_the_plane_GPa": -5.4, "effective_polar_frequency_11_33_per_cm": [593, 494], "ions'_part_of_the_permittivity_33": {"linear": 7.39, "between fields of ±1 MV/cm": 7.37}, "with_the_ions_clamped": {"e33_C_per_m2": -0.63, "C33_GPa": 370}, "ions'_part_of_e33_C_per_m2": {"linear": 2.63, "between strains of ±0.5%": 2.63}}}}, "changes": {"from": "Al0.67Sc0.33N with Y on 8.33% of the cation sites, as a (0001) film at 0% biaxial strain", "the wurtzite phase's static permittivity along c": {"r²SCAN+rVV10": -1.2, "r²SCAN": -1.18, "PBEsol": -1.43, "LDA": -1.41, "methods_agree_on_the_sign": "yes"}, "the wurtzite phase's e33, in C/m²": {"r²SCAN+rVV10": -0.6, "r²SCAN": -0.6, "PBEsol": -0.67, "LDA": -0.68, "methods_agree_on_the_sign": "yes"}, "the wurtzite phase's d33 with its plane clamped, in pm/V": {"r²SCAN+rVV10": -4.94, "r²SCAN": -4.71, "PBEsol": -6.38, "LDA": -6.54, "methods_agree_on_the_sign": "yes"}, "the wurtzite phase's thickness coupling kt², in %": {"r²SCAN+rVV10": -9.0, "r²SCAN": -8.5, "PBEsol": -10.5, "LDA": -11.0, "methods_agree_on_the_sign": "yes"}, "the wurtzite phase's C33, in GPa": {"r²SCAN+rVV10": 43, "r²SCAN": 42, "PBEsol": 43, "LDA": 46, "methods_agree_on_the_sign": "yes"}}, "r²SCAN+rVV10_structure_of_the_wurtzite_phase": {"cell_A": [[9.78, 0.0, 0.0], [0.0, 11.293, 0.0], [0.0, 0.0, 10.297]], "fractional_positions": {"Al": "0.9979 0.0085 0.0001; 0.1632 0.2386 0.0101; 0.9963 0.1562 0.2508; 0.9943 0.0016 0.4999; 0.1556 0.2465 0.4978; 0.9975 0.1510 0.7498; 0.1607 0.9275 0.2523; 0.9982 0.5004 0.5107; 0.9952 0.6728 0.7519; 0.1619 0.9214 0.7515; 0.3355 0.1689 0.2622; 0.5074 0.4088 0.2653; 0.5103 0.2461 0.4980; 0.3359 0.4943 0.0213; 0.4990 0.7596 0.9983; 0.5085 0.9239 0.2565; 0.5104 0.7560 0.5029; 0.5000 0.9154 0.7428; 0.8356 0.2390 0.0023; 0.6666 0.1622 0.2554; 0.6720 0.9979 0.5020; 0.8338 0.2348 0.5025; 0.6717 0.1538 0.7452; 0.8290 0.9270 0.2548; 0.6707 0.5065 0.5082; 0.8327 0.7547 0.5132; 0.6686 0.6832 0.7440; 0.8366 0.9228 0.7446", "Sc": "0.1644 0.4022 0.2412; 0.9963 0.4933 0.0041; 0.1660 0.7568 0.9796; 0.1670 0.7562 0.5161; 0.3261 0.0000 0.0116; 0.4959 0.2496 0.9993; 0.3346 0.9982 0.4782; 0.3325 0.1549 0.7353; 0.5009 0.4145 0.7304; 0.3398 0.6797 0.2334; 0.3347 0.5018 0.4772; 0.3490 0.6691 0.7561; 0.6644 0.0004 0.9937; 0.8267 0.4033 0.2647; 0.8303 0.7661 0.9874; 0.6622 0.6759 0.2571", "Y": "0.1752 0.4096 0.7610; 0.9984 0.6793 0.2540; 0.8325 0.4028 0.7326; 0.6579 0.5069 0.9924", "N": "0.9952 0.9993 0.1887; 0.1653 0.2226 0.1939; 0.9956 0.1621 0.4356; 0.1483 0.4094 0.4493; 0.0014 0.9939 0.6847; 0.1491 0.2305 0.6795; 0.0011 0.1680 0.9399; 0.1778 0.4051 0.9873; 0.9902 0.4934 0.2012; 0.1745 0.7771 0.1801; 0.9901 0.6643 0.4685; 0.1465 0.9218 0.4338; 0.0061 0.5173 0.6949; 0.1619 0.7561 0.7233; 0.9926 0.6638 0.9381; 0.1526 0.9342 0.9333; 0.3375 0.0044 0.2255; 0.5018 0.2475 0.2081; 0.3333 0.1841 0.4476; 0.5207 0.4098 0.4518; 0.3307 0.9798 0.6832; 0.5174 0.2358 0.6817; 0.3204 0.1676 0.9392; 0.4729 0.4159 0.9306; 0.3491 0.4917 0.2109; 0.5057 0.7746 0.1793; 0.3468 0.6846 0.4403; 0.5213 0.9122 0.4385; 0.3383 0.5084 0.6734; 0.5134 0.7612 0.6834; 0.3469 0.6555 0.9676; 0.4876 0.9122 0.9273; 0.6655 0.0055 0.1993; 0.8321 0.2299 0.1895; 0.6696 0.1608 0.4407; 0.8323 0.4097 0.4772; 0.6657 0.9938 0.6907; 0.8359 0.2120 0.6815; 0.6738 0.1710 0.9300; 0.8348 0.3954 0.9495; 0.6574 0.4970 0.2092; 0.8195 0.7740 0.1880; 0.6733 0.6697 0.4589; 0.8342 0.9173 0.4447; 0.6616 0.5235 0.6948; 0.8358 0.7595 0.6993; 0.6533 0.6916 0.9267; 0.8452 0.9369 0.9265"}}, "run_times": ["one phase's search with PET-MAD, and its r²SCAN+rVV10 relaxations in our DFT code, 2 runs (96 atoms): 153 to 218 s each on 8 vCPUs (AMD EPYC).", "one phase's r²SCAN+rVV10 relaxations in our DFT code as a clamped film, with starts and steps from PET-MAD (96 atoms): 173 s on 8 vCPUs (Intel Xeon).", "r²SCAN+rVV10 relaxations and responses to fields and strains, for 1 phase, in our DFT code (96 atoms): 1,785 s on 16 vCPUs (Intel Xeon).", "the phases relaxed again in r²SCAN, in our DFT code, with steps from PET-MAD (96 atoms): 84 s on 8 vCPUs (AMD EPYC).", "r²SCAN relaxations and responses to fields and strains, for 1 phase, in our DFT code (96 atoms): 1,430 s on 16 vCPUs (Intel Xeon).", "the phases relaxed again in PBEsol, in our DFT code, with steps from PET-MAD (96 atoms): 99 s on 8 vCPUs (AMD EPYC).", "PBEsol relaxations and responses to fields and strains, for 1 phase, in our DFT code (96 atoms): 566 s on 16 vCPUs (Intel Xeon).", "the phases relaxed again in LDA, in our DFT code, with steps from PET-MAD (96 atoms): 93 s on 8 vCPUs (Intel Xeon).", "LDA relaxations and responses to fields and strains, for 1 phase, in our DFT code (96 atoms): 307 s on 16 vCPUs (Intel Xeon).", "HSE06 single points in our DFT code, with a search for lower electronic states (96 atoms): 145 s on 16 vCPUs (AMD EPYC)."]}